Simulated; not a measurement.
{"formula": "KGe3TaO9", "space_group": "P-6c2", "property": "elastic stiffness", "method": {"name": "r²SCAN, from the stresses under strains of about 1% with the atoms relaxed, at 0 K", "program": "dft", "known_error": "In our tests of r²SCAN on semiconductors and insulators without moments, the bulk modulus was typically 6% from the measured one (167 crystals), and the shear modulus 4%, mostly too high (57)."}, "notes": ["The constants are the independent ones, in Voigt's notation, with x along a and y in the plane of a and b.", "The first three moduli are a polycrystal's, as Hill's means of Reuss's and Voigt's bounds, and they give the sound speeds and the Debye temperature. The hydrostatic bulk modulus is a single crystal's, in the limit of zero pressure. The minimum conductivity is Cahill's estimate of what vibrations alone would carry in the same solid fully disordered, at high temperature, and isn't the crystal's.", "An elastically stable crystal can still have unstable vibrations.", "The values leave out spin–orbit coupling.", "The remaining notes are on the crystal's structure and ground state.", "In a wide-gap oxide of Ti, V, Nb, Ta, Mo or W, the gap in r²SCAN is typically 0 to 15% below the measured edge of absorption, by our tests."], "values": {"bulk_modulus_GPa": 69.6, "shear_modulus_GPa": 38.3, "young_modulus_GPa": 97.1, "poisson_ratio": 0.27, "elastically_stable": true, "elastic_constants_GPa": {"C11": 112, "C12": 21.2, "C13": 55.0, "C33": 178, "C44": 30.8}, "density_g_per_cm3": 4.47, "hydrostatic_bulk_modulus_GPa": 65.5, "bulk_modulus_bounds_GPa": [65.5, 73.7], "shear_modulus_bounds_GPa": [37.2, 39.4], "universal_anisotropy_index": 0.41, "bulk_over_shear_modulus": 1.82, "young_moduli_along_x_y_z_GPa": [94.4, 94.4, 132], "linear_compressibilities_along_x_y_z_per_TPa": [6.99, 6.99, 1.3], "longitudinal_sound_speed_km_per_s": 5.19, "transverse_sound_speed_km_per_s": 2.93, "mean_sound_speed_km_per_s": 3.26, "debye_temperature_K": 389, "minimum_lattice_thermal_conductivity_W_per_m_K": 0.99}, "structure": {"cell": {"a": 6.99, "c": 10.215}, "sites": [["K", "2a", 0, 0, 0], ["Ge", "6k", 0.4485, 0.0429, 0.25], ["Ta", "2c", "1/3", "2/3", 0], ["O", "6k", 0.4013, 0.2676, 0.25], ["O", "12l", 0.1066, 0.429, 0.1099]], "relaxed_in": "r²SCAN", "starting_structure": "a measured one from the Crystallography Open Database"}, "ground_state": {"method": "r²SCAN", "program": "dft", "energy_above_hull_meV_per_atom": 12, "magnetic_order": "none"}, "run_times": {"this_property": ["r²SCAN relaxation in a fixed cell for the elastic constants, 5 runs (28 atoms, 75 k-points): from 13 s (1 step) to 54 s (6 steps) on 16 vCPUs (AMD EPYC), summing to 2.6 min."]}}